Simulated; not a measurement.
{"formula": "CaMn(HAsO4)2·2H2O", "space_group": "P-1", "property": "one free layer's structure and bands, and the energy to peel it off the crystal", "method": {"name": "r²SCAN+U+rVV10 (U = 1.7 eV on Mn), with HSE06 for the gap that is marked so", "program": "dft", "known_error": "Layers with moments or a Hubbard U are all but untested against measurement, and in our tests of r²SCAN+rVV10 on others its exfoliation energies lay within the wide scatter of measurements for three crystals and 35% under the one measurement for a fourth, the gaps of 11 monolayers were on average a fifth narrower than tunnelling spectra give on a substrate (which itself narrows them), and the ionisation energies of three dichalcogenides were within 0.15 eV of the usual values on a substrate, so that with the narrow gaps their affinities came out 0.4 to 0.6 eV too large, while wide-gap BN's ionisation energy was 1.5 eV too small. Those tests were all without HSE06."}, "notes": ["The layers touch through hydrogen atoms and may be held by hydrogen bonds, which hold none of the crystals in our tests.", "The gap is called direct or indirect in the zone of the layer's magnetic cell.", "Here k is in the reciprocal vectors of the layer's cell.", "The layer's gap and levels depend on the Hubbard U, and on the program: in our tests on three such layers, two programs' gaps differed by 0.03 to 0.5 eV.", "The layer's values leave out spin–orbit coupling.", "The free layer keeps the order of spins that it has within the crystal, and no other was tried.", "The shortest contact between the crystal's layers is H–O.", "The layer was relaxed with about 14 Å of vacuum between its images, keeping its symmetry, and wasn't tested for distortions or unstable vibrations. Its cell is converged to about 0.3% by its stress, with any steps made between relaxations in fixed cells.", "The space group and the ground state are the bulk crystal's, as are the sizes of the errors in the later notes, though their warnings about the method hold for the layer too.", "The remaining notes are on the crystal's structure and ground state.", "In our tests on oxides of divalent Mn or Ni, the gap in r²SCAN with a U was mostly too narrow, by up to 1.8 eV.", "r²SCAN+U+rVV10 can choose the wrong magnetic order, or give one to a crystal that really has none."], "caution": "Some of these results are doubtful; see the notes after them.", "values": {"exfoliation_energy_meV_per_Å2": 49.4, "exfoliation_energy_meV_per_atom": 71, "exfoliation_energy_without_relaxing_the_layer_meV_per_Å2": 69.2, "layer_band_gap_eV": 3.27, "layer_gap_is_direct": null, "layer_least_direct_gap_eV": 3.28, "layer_least_direct_gap_at": "Γ", "layer_band_gap_hse06_eV": 4.27, "layer_ionisation_energy_eV": 5.48, "layer_electron_affinity_eV": 2.21, "layer_magnetic_order": "antiferromagnetic", "layer_thickness_between_outermost_nuclei_Å": 7.66, "layer_strain_when_freed_percent": {"least": 0.0, "greatest": 0.7}, "layer_spacing_in_the_crystal_Å": 7.45, "shortest_contact_between_layers_Å": 1.56}, "structure": {"free_layer": {"layer_group_in_its_standard_setting": "p-1", "cell": {"a": 8.447, "b": 13.878, "gamma": 97.91}, "columns": ["element", "x", "y", "height_Å", "moment_within_its_sphere_μB"], "atoms": [["Ca", 0.34, 0.0575, -0.768, 0.0], ["Ca", 0.34, 0.5575, -0.768, 0.0], ["Ca", 0.66, 0.4425, 0.768, 0.0], ["Ca", 0.66, 0.9425, 0.768, 0.0], ["Mn", 0.9362, 0.3191, -1.134, 4.25], ["Mn", 0.9362, 0.8191, -1.134, -4.25], ["Mn", 0.0638, 0.1809, 1.134, -4.25], ["Mn", 0.0638, 0.6809, 1.134, 4.25], ["H", 0.8558, 0.0428, -3.828, 0.0], ["H", 0.8558, 0.5428, -3.828, 0.0], ["H", 0.0139, 0.3001, -3.478, 0.0], ["H", 0.0139, 0.8001, -3.478, 0.0], ["H", 0.8644, 0.2235, -3.463, 0.0], ["H", 0.8644, 0.7235, -3.463, 0.0], ["H", 0.4802, 0.138, -3.031, 0.0], ["H", 0.4802, 0.638, -3.031, 0.0], ["H", 0.6035, 0.0674, -2.844, 0.0], ["H", 0.6035, 0.5674, -2.844, 0.0], ["H", 0.5678, 0.2702, -1.506, 0.0], ["H", 0.5678, 0.7702, -1.506, 0.0], ["H", 0.4322, 0.2298, 1.506, 0.0], ["H", 0.4322, 0.7298, 1.506, 0.0], ["H", 0.3965, 0.4326, 2.844, 0.0], ["H", 0.3965, 0.9326, 2.844, 0.0], ["H", 0.5198, 0.362, 3.031, 0.0], ["H", 0.5198, 0.862, 3.031, 0.0], ["H", 0.1356, 0.2765, 3.463, 0.0], ["H", 0.1356, 0.7765, 3.463, 0.0], ["H", 0.9861, 0.1999, 3.478, 0.0], ["H", 0.9861, 0.6999, 3.478, 0.0], ["H", 0.1442, 0.4572, 3.828, 0.0], ["H", 0.1442, 0.9572, 3.828, 0.0], ["As", 0.9505, 0.0634, -1.683, 0.0], ["As", 0.9505, 0.5634, -1.683, 0.0], ["As", 0.326, 0.3055, -1.014, 0.0], ["As", 0.326, 0.8055, -1.014, 0.0], ["As", 0.674, 0.1945, 1.014, 0.0], ["As", 0.674, 0.6945, 1.014, 0.0], ["As", 0.0495, 0.4366, 1.683, 0.0], ["As", 0.0495, 0.9366, 1.683, 0.0], ["O", 0.8989, 0.2928, -3.341, 0.01], ["O", 0.8989, 0.7928, -3.341, -0.01], ["O", 0.8312, 0.0854, -3.114, 0.0], ["O", 0.8312, 0.5854, -3.114, 0.0], ["O", 0.4896, 0.0709, -2.818, 0.0], ["O", 0.4896, 0.5709, -2.818, 0.0], ["O", 0.1315, 0.0548, -2.228, 0.0], ["O", 0.1315, 0.5548, -2.228, 0.0], ["O", 0.4703, 0.2646, -2.063, 0.0], ["O", 0.4703, 0.7646, -2.063, 0.0], ["O", 0.1709, 0.3203, -1.963, 0.02], ["O", 0.1709, 0.8203, -1.963, -0.02], ["O", 0.8565, 0.4606, -0.992, 0.01], ["O", 0.8565, 0.9606, -0.992, -0.01], ["O", 0.9311, 0.1613, -0.746, -0.01], ["O", 0.9311, 0.6613, -0.746, 0.01], ["O", 0.4149, 0.4079, -0.303, 0.0], ["O", 0.4149, 0.9079, -0.303, 0.0], ["O", 0.7063, 0.2866, -0.124, 0.02], ["O", 0.7063, 0.7866, -0.124, -0.02], ["O", 0.2937, 0.2134, 0.124, -0.02], ["O", 0.2937, 0.7134, 0.124, 0.02], ["O", 0.5851, 0.0921, 0.303, 0.0], ["O", 0.5851, 0.5921, 0.303, 0.0], ["O", 0.0689, 0.3387, 0.746, 0.01], ["O", 0.0689, 0.8387, 0.746, -0.01], ["O", 0.1435, 0.0394, 0.992, -0.01], ["O", 0.1435, 0.5394, 0.992, 0.01], ["O", 0.8291, 0.1797, 1.963, -0.02], ["O", 0.8291, 0.6797, 1.963, 0.02], ["O", 0.5297, 0.2354, 2.063, 0.0], ["O", 0.5297, 0.7354, 2.063, 0.0], ["O", 0.8685, 0.4452, 2.228, 0.0], ["O", 0.8685, 0.9452, 2.228, 0.0], ["O", 0.5104, 0.4291, 2.818, 0.0], ["O", 0.5104, 0.9291, 2.818, 0.0], ["O", 0.1689, 0.4146, 3.114, 0.0], ["O", 0.1689, 0.9146, 3.114, 0.0], ["O", 0.1011, 0.2072, 3.341, -0.01], ["O", 0.1011, 0.7072, 3.341, 0.01]], "relaxed_in": "r²SCAN+U+rVV10 (U = 1.7 eV on Mn)"}, "bulk_crystal": {"cell": {"a": 6.938, "b": 7.566, "c": 8.389, "alpha": 83.77, "beta": 82.16, "gamma": 81.4}, "sites": [["Ca", "2i", 0.1297, 0.393, 0.1711], ["Mn", "2i", 0.3348, 0.6545, 0.4228], ["H", "2i", 0.1483, 0.1048, 0.9444], ["H", "2i", 0.2432, -0.0336, 0.6857], ["H", "2i", 0.2213, 0.0175, 0.104], ["H", "2i", 0.2924, 1.0176, 0.341], ["H", "2i", 0.4245, 0.716, 0.0524], ["H", "2i", 0.5013, 0.9267, 0.2643], ["As", "2i", 0.1662, 0.2696, 0.5799], ["As", "2i", 0.3654, 0.6324, 0.8185], ["O", "2i", 0.0546, 0.6291, 0.3456], ["O", "2i", 0.1365, 0.1196, 0.0593], ["O", "2i", 0.1602, 0.1925, 0.402], ["O", "2i", 0.1799, 0.5276, 0.9102], ["O", "2i", 0.2333, 0.092, 0.7214], ["O", "2i", 0.3072, 0.765, 0.6534], ["O", "2i", 0.341, 0.403, 0.5729], ["O", "2i", 0.3627, 0.9101, 0.2867], ["O", "2i", 0.4166, 0.7836, 0.9462], ["O", "2i", 0.4222, 0.5092, 0.205]], "relaxed_in": "r²SCAN+U+rVV10 (U = 1.7 eV on Mn)", "starting_structure": "a measured one from the Crystallography Open Database"}}, "ground_state": {"method": "r²SCAN+U+rVV10", "program": "dft", "energy_above_hull_meV_per_atom": 10, "magnetic_order": "antiferromagnetic"}, "notes_on_the_results": {"notes": ["The layer changes its shape when it's freed, with atoms moving by up to 1.2 Å.", "The layer's gap comes out indirect, with its valence top at k = (0.5, −0.5) and its conduction bottom at Γ, but by under 0.1 eV, too little for the method to settle.", "In HSE06, by the DFT code, at the same positions and without spin–orbit coupling, the layer's gap is 4.27 eV. The crystal's gap in HSE06 is 4.15 eV.", "The cell given is the layer's magnetic one, with 2 times the area of its chemical cell."]}, "run_times": {"this_property": ["r²SCAN+U+rVV10 single point, 18 runs (80 atoms, spin-polarised): from 25 s (24 k-points) to 51 s (6 k-points, cell with vacuum) on 16 vCPUs (AMD EPYC), summing to 11 min.", "r²SCAN+U+rVV10 relaxation in a fixed cell, 9 runs (80 atoms, spin-polarised): from 67 s (6 k-points, cell with vacuum, 7 steps) to 2.9 min (24 k-points, 12 steps) on 16 vCPUs (AMD EPYC), summing to 17 min.", "r²SCAN+U+rVV10 single point with band energies, 2 runs (80 atoms, 6 k-points, spin-polarised, cell with vacuum): 3.7 min (bands at 43 k-points) and 4.3 min (bands at 47 k-points) on 16 vCPUs (AMD EPYC).", "HSE06 single point with band energies (80 atoms, 4 k-points, bands at 2 k-points, spin-polarised, cell with vacuum): 4.0 min on 32 vCPUs (AMD EPYC).", "HSE06 single point (80 atoms, 8 k-points, spin-polarised): 98 s on 32 vCPUs (AMD EPYC).", "Together these used 12 vCPU-hours."]}}